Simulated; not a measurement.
{"formula": "CaPtSn", "space_group": "P-62m", "property": "Bader charges", "method": {"name": "r²SCAN, with Bader's analysis of the density", "program": "our DFT code", "known_error": "In our tests on over 100 crystals, our DFT code's and VASP's mean charges of an element differed by 0.01 e in the median, and by about 0.3 e at most, in perchlorates, where our DFT code's match a calculation with all the electrons."}, "notes": ["Sites are numbered by element in the order of the structure's list, and are given only where an element's atoms differ by 0.05 e or more.", "A Bader charge is not an oxidation state: in a salt it's usually smaller, and in an alloy it also counts how the atoms share the space.", "Our own script averages the atoms' charges, and gives any maximum of the density on a bond between two like atoms of a non-metal or metalloid to those atoms.", "Electrons between the atoms, as in an electride, count as an atom's unless the density has a maximum there.", "The values leave out spin–orbit coupling."], "caution": "The crystal's structure or ground state is in some doubt; see the notes after the results.", "structure": {"cell": {"a": 7.395, "c": 4.193}, "sites": [["Ca", "3f", 0.4088, 0, 0], ["Pt", "1a", 0, 0, 0], ["Pt", "2d", "1/3", "2/3", 0.5], ["Sn", "3g", 0.7448, 0, 0.5]], "relaxed_in": "r²SCAN", "starting_structure": "a calculated one from the Open Quantum Materials Database"}, "values": {"mean_charges_e": {"Ca": 1.39, "Pt": -1.54, "Sn": 0.14}, "charges_of_unlike_sites_e": {"Pt1": -1.48, "Pt2": -1.56}, "mean_basin_volumes_Å3": {"Ca": 13.3, "Pt": 29.1, "Sn": 23.9}}, "ground_state": {"method": "r²SCAN", "program": "our DFT code", "energy_above_hull_meV_per_atom": 42, "magnetic_order": "none"}, "notes_on_the_results": {"notes": ["The remaining notes are on the crystal's structure and ground state.", "The crystal lies 42 meV per atom above another structure of this formula, one from the Materials Project in space group Pnma."]}, "run_times": {"this_property": ["Our DFT code, r²SCAN single point with Bader charges (9 atoms, 588 k-points): 44 s on 4 vCPUs (Intel Xeon)."]}}